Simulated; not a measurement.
{"formula": "C13H22O2", "space_group": "Cc", "property": "relaxed structure and formation energy", "method": {"name": "r²SCAN+rVV10", "program": "dft", "known_error": "On molecular and organic crystals with hydrogen in our tests, none with a Hubbard U, it put 14 formation energies 0.1 eV per atom below their measured enthalpies, and made volumes 5% too small, on average. Its competing phases and elements may have used any of our builds. Put on one zero, their energies agreed within 0.13 meV per atom in nine of ten, but about one magnetic run in fifty ended in another state."}, "notes": ["The hull is built from a list of measured and predicted phases of these elements, in the same method. Most of those were relaxed by a learned potential and then loosely by DFT, which in a few left the potential's cell as it was.", "The formation energy leaves out zero-point energy, which matters with so much hydrogen.", "The cohesive energy is relative to free atoms, and not to free molecules.", "An organic compound can lie far above the hull and still keep, since its bonds change only over high barriers.", "The groups are judged by their atoms' distances, and leave out bonds to metals.", "A label such as C1 counts that element's sites, in the structure's order.", "The formation energy is relative to graphite, H₂ molecules and O₂ molecules.", "Our list of phases has no other structure of this formula, so none was compared.", "In a crystal of molecules, the gap in r²SCAN+rVV10 was typically 35 to 45% narrower than by G₀W₀ in our tests."], "values": {"formation_energy_eV_per_atom": -0.19, "energy_above_hull_meV_per_atom": 139, "cohesive_energy_eV_per_atom": 4.44, "band_gap_eV": 4.02, "gap_is_direct": true, "least_direct_gap_eV": 4.02, "density_g_per_cm3": 1.21, "volume_Å3_per_atom": 7.77, "magnetic_order": "none", "covalent_groups_of_non_metals_per_formula_unit": {"C13H22O2": 1}, "dimensions_of_bonding": 0, "is_polar": true, "nearest_neighbours_Å": {"H–O": 0.99, "C–H": 1.09, "C–C": 1.34}, "neighbours": {"C1 and C2": "1 H at 1.09 Å and 2 C at 1.34 to 1.46 Å (C–C–C 132 to 133°)", "C3 and C4": "2 H at 1.10 Å (108° apart), 1 O at 1.42 Å and 1 C at 1.55 Å (O–C–C 113°)", "C5 and C10": "3 H at 1.09 Å and 1 C at 1.53 Å", "C6, C7 and C9": "2 H at 1.09 to 1.10 Å (105 to 106° apart) and 2 C at 1.53 to 1.54 Å (C–C–C 116°)", "C8 and C12": "4 C at 1.51 to 1.55 Å", "C11 and C13": "1 H at 1.09 Å and 2 C (1 at 1.34 and 1 at 1.51 Å) (C–C–C 132°)", "H1, H2, H4, H5, H7, H8, H9, H10, H11, H12, H13, H14, H15, H16, H17, H18, H19, H20, H21 and H22": "1 C at 1.09 to 1.10 Å", "H3 and H6": "1 O at 0.99 Å, facing 1 O at 1.66 to 1.67 Å (O–H···O 164 to 166°)", "O1 and O2": "1 H at 0.99 Å and 1 C at 1.42 Å"}, "lowest_mixture_of_other_formulas": [{"formula": "CH4", "space_group": "I-43m", "share_of_atoms": 0.608, "formation_energy_eV_per_atom": -0.258, "structure_is_from": "the Materials Project"}, {"formula": "C", "share_of_atoms": 0.23}, {"formula": "H2O", "space_group": "R-3", "share_of_atoms": 0.162, "formation_energy_eV_per_atom": -1.067, "structure_is_from": "the Materials Project"}], "energy_above_that_mixture_meV_per_atom": 139}, "structure": {"cell": {"a": 13.855, "b": 10.389, "c": 8.937, "beta": 116.56}, "sites": [["C", "4a", 0, 0.0894, 0], ["C", "4a", -0.0014, 0.1469, 0.1486], ["C", "4a", 0.0831, 0.3306, 0.8449], ["C", "4a", 0.2522, 0.3996, 0.6095], ["C", "4a", 0.2613, 0.16, 0.6188], ["C", "4a", 0.265, 0.2805, 0.3755], ["C", "4a", 0.2909, 0.1584, 0.305], ["C", "4a", 0.3019, 0.2805, 0.5654], ["C", "4a", 0.4104, 0.131, 0.361], ["C", "4a", 0.4094, 0.2252, 0.0999], ["C", "4a", 0.4213, 0.2956, 0.6753], ["C", "4a", 0.468, 0.2225, 0.2916], ["C", "4a", 0.4857, 0.3592, 0.3543], ["H", "4a", 0.0245, -0.0117, 0.0172], ["H", "4a", 0.075, 0.1337, 0.2601], ["H", "4a", 0.0969, 0.4437, 0.6786], ["H", "4a", 0.124, 0.3384, 0.9817], ["H", "4a", 0.1287, 0.2631, 0.8064], ["H", "4a", 0.1098, 0.4381, 0.4279], ["H", "4a", 0.1738, 0.1515, 0.5472], ["H", "4a", 0.1773, 0.2931, 0.3152], ["H", "4a", 0.2485, 0.1627, 0.1682], ["H", "4a", 0.2557, 0.0751, 0.3378], ["H", "4a", 0.2807, 0.1653, 0.7515], ["H", "4a", 0.2784, 0.4869, 0.5688], ["H", "4a", 0.2824, 0.4049, 0.7456], ["H", "4a", 0.2984, 0.0727, 0.6004], ["H", "4a", 0.2978, 0.365, 0.3419], ["H", "4a", 0.3317, 0.2743, 0.054], ["H", "4a", 0.3957, 0.1274, 0.0492], ["H", "4a", 0.4179, 0.0345, 0.318], ["H", "4a", 0.4458, 0.264, 0.8034], ["H", "4a", 0.4542, 0.1286, 0.4974], ["H", "4a", 0.4583, 0.2762, 0.051], ["H", "4a", 0.4965, 0.4256, 0.2689], ["O", "4a", 0.0827, 0.4543, 0.7768], ["O", "4a", 0.1375, 0.3949, 0.5376]], "relaxed_in": "r²SCAN+rVV10", "before_relaxation": {"source": "a measured one from the Crystallography Open Database", "space_group": "Cc", "cell": {"a": 14.089, "b": 10.593, "c": 9.025, "beta": 114.77}, "sites": [["C", "4a", 0, 0.0919, 0], ["C", "4a", 0.0003, 0.1527, 0.1464], ["C", "4a", 0.0881, 0.3254, 0.8568], ["C", "4a", 0.2625, 0.3992, 0.6197], ["C", "4a", 0.2665, 0.1645, 0.6246], ["C", "4a", 0.2736, 0.2833, 0.386], ["C", "4a", 0.2987, 0.1655, 0.3115], ["C", "4a", 0.3078, 0.2818, 0.5715], ["C", "4a", 0.4149, 0.1351, 0.3624], ["C", "4a", 0.4245, 0.2257, 0.1102], ["C", "4a", 0.4251, 0.2929, 0.6755], ["C", "4a", 0.4751, 0.2242, 0.2971], ["C", "4a", 0.4887, 0.3595, 0.3583], ["H", "4a", 0.0095, 0.0029, 0.0083], ["H", "4a", 0.0667, 0.1533, 0.237], ["H", "4a", 0.1054, 0.447, 0.7208], ["H", "4a", 0.1209, 0.3271, 0.9776], ["H", "4a", 0.1289, 0.2667, 0.8206], ["H", "4a", 0.1324, 0.434, 0.4758], ["H", "4a", 0.1909, 0.1579, 0.56], ["H", "4a", 0.1971, 0.2971, 0.3326], ["H", "4a", 0.2649, 0.1744, 0.1913], ["H", "4a", 0.2661, 0.092, 0.3399], ["H", "4a", 0.2815, 0.1715, 0.7405], ["H", "4a", 0.2856, 0.4757, 0.5809], ["H", "4a", 0.2913, 0.4039, 0.7402], ["H", "4a", 0.3008, 0.0891, 0.6071], ["H", "4a", 0.307, 0.3567, 0.359], ["H", "4a", 0.3571, 0.2696, 0.0713], ["H", "4a", 0.4134, 0.1388, 0.0692], ["H", "4a", 0.4201, 0.0483, 0.3257], ["H", "4a", 0.4484, 0.254, 0.7796], ["H", "4a", 0.4505, 0.1355, 0.4831], ["H", "4a", 0.4705, 0.2697, 0.0705], ["H", "4a", 0.4891, 0.4201, 0.281], ["O", "4a", 0.0925, 0.449, 0.7966], ["O", "4a", 0.1513, 0.3993, 0.5552]]}}, "measured": ["Measured at 100 K: a = 14.089 Å, b = 10.593 Å, c = 9.025 Å and β = 114.77° (Prado et al., Organic letters, 2015; COD 1554880). The relaxed volume is 5.9% smaller. In the measured cell, the relaxed fractional coordinates put every atom but H within 0.12 Å of its measured place, and every H within 0.35 Å. A measured place of H is often rough, above all where it was found with X-rays, which hardly see H and put it too near the atom that it is bonded to."], "notes_on_the_results": {"notes": ["DFT reaches this structure both by itself and after a learned potential has taken the relaxation's first steps. No distortion of lower symmetry was looked for, except any that an order of spins or orbitals brings, so the crystal may be unstable against one.", "Its volume ends 6% smaller than in the measured structure from which it began. The calculation leaves out thermal and zero-point expansion.", "The strongest bonds, judged by their lengths, form separate C₁₃H₂₂O₂ groups, and the shortest contact between those is H–O at 1.66 Å. Between atoms other than H it is O–O at 2.62 Å.", "No moments survive from a start with parallel spins.", "The band gap is direct, at the zone-boundary point k = (1, 0, 0). Here k is in the reciprocal axes of the conventional cell."]}, "run_times": {"relaxation_and_ground_state": ["The learned potential PET-MAD, first guess at the structure, which DFT may not use (74 atoms): 90 s on 4 vCPUs (AMD EPYC).", "r²SCAN+rVV10 single point, 2 runs (74 atoms, 18 k-points, spin-polarised): 17 to 51 s each on 16 vCPUs.", "r²SCAN+rVV10 relaxation, 4 runs (74 atoms): from 13 s (18 k-points, 2 steps) to 50 s (18 k-points, 14 steps) on 16 vCPUs (AMD EPYC), summing to 1.8 min.", "r²SCAN+rVV10 single point with band energies, 3 runs (74 atoms, 18 k-points): from 22 s (bands at 27 k-points) to 45 s (bands at 33 k-points) on 16 vCPUs, summing to 96 s.", "Together these used 79 vCPU-minutes."]}}